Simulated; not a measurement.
{"formula": "MnCo4Al3", "space_group": "Pmmm", "property": "relaxed structure and formation energy", "method": {"name": "r²SCAN", "program": "dft", "known_error": "On magnetic metals in our tests, it missed measured formation enthalpies by 0.08 eV per atom and volumes by 2% on average. Its competing phases and elements may have used one too. Put on one zero, their energies agreed within 0.13 meV per atom in nine of ten, but about one magnetic run in fifty ended in another state."}, "notes": ["A learned potential took the relaxation's first steps, and DFT finished it. No distortion of lower symmetry was looked for, except any that an order of spins or orbitals brings, so the crystal may be unstable against one.", "The hull is built from a list of measured and predicted phases of these elements, in the same method. Most of those were relaxed by a learned potential and then loosely by DFT, which in a few left the potential's cell as it was.", "In our tests the cohesive energies of 22 transition metals missed by 0.4 eV per atom on average, and a compound carries its elements' errors in proportion.", "The states at the Fermi level are averaged over about 0.1 eV.", "A label such as Co1 counts that element's sites, in the structure's order.", "The formation energy is relative to antiferromagnetic δ-Mn (lower in r²SCAN than its usual form), ferromagnetic fcc Co (lower in r²SCAN than its usual form) and fcc Al.", "r²SCAN puts the magnetic metals Cr, Fe and Co too low in energy beside many of their compounds, so one that has been made can seem unstable, most of all where that element is among its competing phases. In our tests, the formation energies of CoSb, Co₂P, Zr₂Co, HfCo₂, FeGe, FeSi and Cr₃Si lay about 0.1 to 0.2 eV per atom above measured ones, but those of Pt's alloys with Cr or Fe (CrPt₃, FePt, FePt₃ and Fe₃Pt) lay about as far below.", "r²SCAN can give a metal moments that are too large, or that the real one lacks, and can choose the wrong order."], "caution": "Some of these results are doubtful; see the notes after them.", "structure": {"cell": {"a": 2.896, "b": 3.985, "c": 7.972}, "sites": [["Mn", "1a", 0, 0, 0], ["Co", "1f", 0.5, 0.5, 0], ["Co", "1h", 0.5, 0.5, 0.5], ["Co", "2s", 0.5, 0, 0.2528], ["Al", "1c", 0, 0, 0.5], ["Al", "2r", 0, 0.5, 0.2466]], "relaxed_in": "r²SCAN", "before_relaxation": {"source": "a calculated one from the Alexandria database", "space_group": "Pmmm", "cell": {"a": 2.865, "b": 4.028, "c": 8.068}, "sites": [["Mn", "1a", 0, 0, 0], ["Co", "1f", 0.5, 0.5, 0], ["Co", "1h", 0.5, 0.5, 0.5], ["Co", "2s", 0.5, 0, 0.2504], ["Al", "1c", 0, 0, 0.5], ["Al", "2r", 0, 0.5, 0.2469]]}}, "values": {"formation_energy_eV_per_atom": -0.431, "energy_above_hull_meV_per_atom": 20, "cohesive_energy_eV_per_atom": 4.54, "band_gap_eV": 0.0, "states_at_fermi_level_per_eV_per_atom": 0.33, "unenhanced_sommerfeld_coefficient_mJ_per_K2_per_mol_of_atoms": 0.77, "density_g_per_cm3": 6.71, "volume_Å3_per_atom": 11.5, "magnetic_order": "ferrimagnetic", "kind_of_order_is_decided_in_this_method": false, "net_moment_μB_per_formula_unit": 4.66, "dimensions_of_bonding": 3, "is_polar": false, "nearest_neighbours_Å": {"Co–Al": 2.44, "Mn–Co": 2.46}, "neighbours": {"Mn": "8 Co (4 at 2.46 and 4 at 2.48 Å), 4 Al at 2.80 Å and 2 Mn at 2.90 Å", "Co1": "4 Al at 2.44 Å, 4 Mn at 2.46 Å and 6 Co (4 at 2.83 and 2 at 2.90 Å)", "Co2": "8 Al (4 at 2.46 and 4 at 2.49 Å) and 6 Co (4 at 2.80 and 2 at 2.90 Å)", "Co3": "6 Al (2 at 2.45 and 4 at 2.46 Å), 2 Mn at 2.48 Å and 6 Co (2 at 2.80, 2 at 2.83 and 2 at 2.90 Å)", "Al1": "8 Co (4 at 2.45 and 4 at 2.46 Å) and 6 Al (4 at 2.84 and 2 at 2.90 Å)", "Al2": "8 Co (2 at 2.44, 4 at 2.46 and 2 at 2.49 Å), 2 Mn at 2.80 Å and 4 Al (2 at 2.84 and 2 at 2.90 Å)"}, "lowest_mixture_of_other_formulas": [{"formula": "CoAl", "space_group": "Pm-3m", "share_of_atoms": 0.75, "formation_energy_eV_per_atom": -0.537, "structure_is_from": "the Materials Project"}, {"formula": "MnCo2", "space_group": "Cmmm", "share_of_atoms": 0.125, "formation_energy_eV_per_atom": -0.151, "structure_is_from": "our own calculations"}, {"formula": "Mn2Co", "space_group": "I4/mmm", "share_of_atoms": 0.125, "formation_energy_eV_per_atom": -0.227, "structure_is_from": "our own calculations"}], "energy_above_that_mixture_meV_per_atom": 20}, "notes_on_the_results": {"notes": ["Another structure of this formula, one from our own calculations in space group Im-3m, lies 6 meV per atom above the crystal.", "The relaxed crystal is itself among the listed phases, one from Alexandria.", "The magnetic order is undecided, since the lowest states are too close to rank with confidence."]}, "run_times": {"relaxation_and_ground_state": ["The learned potential PET-OMat, first guess at the structure, which DFT may not use (8 atoms): 11 s on 4 vCPUs (AMD EPYC).", "r²SCAN single point, 8 runs (8 atoms, spin-polarised): from 49 s to 4.2 min (both of those: 504 k-points, light settings) on 4 vCPUs (AMD EPYC), summing to 20 min.", "r²SCAN single point, 9 runs (16 atoms, 256 k-points, spin-polarised, light settings): 35 s to 3.2 min each on 16 vCPUs (AMD EPYC), summing to 19 min.", "r²SCAN relaxation, 4 runs (spin-polarised): from 12 s (8 atoms, 420 k-points, 6 steps) to 76 s (16 atoms, 520 k-points, 5 steps) on 16 vCPUs (AMD EPYC), summing to 2.7 min.", "r²SCAN single point, 3 runs (8 atoms, spin-polarised, light settings): from 13 s (512 k-points) to 15 s (504 k-points) on 4 vCPUs (AMD EPYC), summing to 43 s.", "r²SCAN single point, 12 runs (spin-polarised): from 10 s (8 atoms, 980 k-points) to 61 s (16 atoms, 520 k-points) on 16 vCPUs (AMD EPYC), summing to 4.7 min.", "r²SCAN single point with band energies (8 atoms, 1,040 k-points, bands at 388 k-points, spin-polarised): 14 s on 16 vCPUs (AMD EPYC).", "Together these used 8.5 vCPU-hours."]}}